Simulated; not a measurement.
{"formula": "Na2Li2CeO4", "space_group": "C2/m", "property": "relaxed structure and formation energy", "method": {"name": "r²SCAN", "program": "dft", "known_error": "On oxides and halides in our tests, it missed measured formation enthalpies by 0.07 eV per atom and volumes by 1% on average. Its competing phases and elements may have used any of our builds. Put on one zero, their energies agreed within 0.13 meV per atom in nine of ten, but about one magnetic run in fifty ended in another state."}, "notes": ["A learned potential took the relaxation's first steps, and DFT finished it. No distortion of lower symmetry was looked for, except any that an order of spins or orbitals brings, so the crystal may be unstable against one.", "The hull is built from a list of measured and predicted phases of these elements, in the same method. Most of those were relaxed by a learned potential and then loosely by DFT, which in a few left the potential's cell as it was.", "A label such as O1 counts that element's sites, in the structure's order.", "The formation energy is relative to bcc Na, bcc Li, fcc Ce and O₂ molecules.", "Our list of phases has no other structure of this formula, so none was compared.", "The gap in r²SCAN is typically 20 to 30% too narrow, by our tests."], "values": {"formation_energy_eV_per_atom": -2.407, "energy_above_hull_meV_per_atom": 36, "cohesive_energy_eV_per_atom": 4.7, "band_gap_eV": 2.6, "gap_is_direct": false, "least_direct_gap_eV": 2.62, "density_g_per_cm3": 3.65, "volume_Å3_per_atom": 13.35, "magnetic_order": "none", "dimensions_of_bonding": 3, "is_polar": false, "nearest_neighbours_Å": {"Li–O": 1.9, "Ce–O": 2.19, "Na–O": 2.43}, "neighbours": {"Na": "5 O (2 at 2.43, 2 at 2.49 and 1 at 2.50 Å) [NaO₅ square pyramid]", "Li": "4 O (1 at 1.90, 1 at 2.02 and 2 at 2.07 Å) [LiO₄, with angles of 97, 104, 112 and 141°]", "Ce": "6 O (2 at 2.19 and 4 at 2.30 Å) [CeO₆ octahedron, angles 83 to 97°]", "O1": "3 Li (1 at 1.90 and 2 at 2.07 Å), 1 Ce at 2.19 Å and 2 Na at 2.43 Å", "O2": "1 Li at 2.02 Å, 2 Ce at 2.30 Å and 3 Na (2 at 2.49 and 1 at 2.50 Å)"}, "shortest_distances_of_other_pairs_Å": {"Li–Li": 2.44, "Na–Li": 2.87, "Li–Ce": 2.98, "Na–Ce": 3.31, "Na–Na": 3.31, "Ce–Ce": 3.44}, "lowest_mixture_of_other_formulas": [{"formula": "Na2CeO3", "space_group": "C2/c", "share_of_atoms": 0.667, "formation_energy_eV_per_atom": -2.673, "structure_is_from": "the Materials Project"}, {"formula": "Li2O", "space_group": "Fm-3m", "share_of_atoms": 0.333, "formation_energy_eV_per_atom": -1.982, "structure_is_from": "the Materials Project"}], "energy_above_that_mixture_meV_per_atom": 36}, "structure": {"cell": {"a": 11.069, "b": 3.438, "c": 7.977, "beta": 127.68}, "sites": [["Na", "4i", 0.1732, 0, 0.7785], ["Li", "4i", 0.3431, 0, 0.6148], ["Ce", "2a", 0, 0, 0], ["O", "4i", 0.2218, 0, 0.3143], ["O", "4i", 0.4362, 0, 0.1234]], "relaxed_in": "r²SCAN", "before_relaxation": {"source": "a calculated one from the Alexandria database", "space_group": "C2/m", "cell": {"a": 11.229, "b": 3.469, "c": 8.04, "beta": 127.44}, "sites": [["Na", "4i", 0.1751, 0, 0.7803], ["Li", "4i", 0.344, 0, 0.6161], ["Ce", "2a", 0, 0, 0], ["O", "4i", 0.2196, 0, 0.312], ["O", "4i", 0.4371, 0, 0.1227]]}}, "notes_on_the_results": {"notes": ["Through its 5 O, Na shares edges with 4 Na, 1 Li and 3 Ce, and corners with 7 Li and 2 Ce. Through its 4 O, Li shares edges with 1 Na, 2 Li and 2 Ce, and corners with 7 Na, 2 Li (Li–O–Li 112°) and 1 Ce. Through its 6 O, Ce shares edges with 6 Na, 4 Li and 2 Ce, and corners with 4 Na and 2 Li.", "No moments survive from a start with parallel spins.", "The band gap is indirect, from Γ to the zone-boundary point k = (1, 0, −0.5). The least direct gap lies at Γ. Here k is in the reciprocal axes of the conventional cell."]}, "run_times": {"relaxation_and_ground_state": ["The learned potential PET-MAD, first guess at the structure, which DFT may not use (9 atoms): 16 s on 4 vCPUs (AMD EPYC).", "r²SCAN single point, 2 runs (9 atoms): 15 s (375 k-points) and 19 s (81 k-points, spin-polarised) on 4 vCPUs (Intel Xeon).", "r²SCAN relaxation (9 atoms, 81 k-points, 7 steps): 14 s on 4 vCPUs (Intel Xeon).", "r²SCAN single point with band energies, 2 runs (9 atoms, 81 k-points): 12 s (bands at 10 k-points) and 14 s (bands at 157 k-points) on 4 vCPUs (Intel Xeon).", "Together these used 6.0 vCPU-minutes."]}}